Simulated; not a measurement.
{"formula": "Sr11Ru10O33", "space_group": "P-1", "property": "effective masses", "method": {"name": "r²SCAN without spin–orbit coupling or phonons, as the bare bands' conductivity masses, averaged over each edge's carriers at 300 K", "program": "The DFT code and BoltzTraP2 26.3.1", "known_error": "We have no test on magnets or on bands as narrow as its electrons' and holes', whose masses depend strongly on the functional, and whose real carriers often hop as small polarons."}, "notes": ["A carrier's mass is the harmonic mean over directions.", "The distance to the next band is the least at one k-point, among the states within 0.1 eV of the edge.", "The moments are held in their order, which a real crystal may have lost at 300 K. Another order, even of nearly the same energy, can halve or double a heavy mass.", "Values are capped at 50 mₑ. A heavier mass is only rough, and the interpolation's noise can make it far too light.", "The calculated cell is nearly 22 copies of a smaller one. That folds the bands, so the next band can be the same one, brought from another wavevector.", "The remaining notes are on the crystal's structure and ground state.", "r²SCAN can choose the wrong magnetic order, or give one to a crystal that really has none."], "caution": "Some of these results are doubtful; see the notes after them.", "structure": {"cell": {"a": 8.827, "b": 8.795, "c": 9.647, "alpha": 100.49, "beta": 90.21, "gamma": 113.8}, "sites": [["Sr", "1a", 0, 0, 0], ["Sr", "2i", 0.111, 0.746, 0.4557], ["Sr", "2i", 0.1875, 0.4594, 0.9074], ["Sr", "2i", 0.2883, 0.1766, 0.3775], ["Sr", "2i", 0.3679, 0.9083, 0.8022], ["Sr", "2i", 0.46, 0.6596, 0.2793], ["Ru", "2i", 0.0496, 0.3651, 0.2276], ["Ru", "2i", 0.1359, 0.0894, 0.6868], ["Ru", "2i", 0.2306, 0.8206, 0.1342], ["Ru", "2i", 0.3124, 0.5405, 0.5892], ["Ru", "2i", 0.4055, 0.2711, 0.0471], ["O", "1b", 0, 0, 0.5], ["O", "1e", 0.5, 0.5, 0], ["O", "1h", 0.5, 0.5, 0.5], ["O", "2i", 0.058, 0.8703, 0.7465], ["O", "2i", 0.0563, 0.8713, 0.2254], ["O", "2i", 0.0675, 0.6931, 0.9602], ["O", "2i", 0.1387, 0.5892, 0.6896], ["O", "2i", 0.1587, 0.6062, 0.2122], ["O", "2i", 0.1601, 0.4163, 0.4219], ["O", "2i", 0.2324, 0.3181, 0.6492], ["O", "2i", 0.2314, 0.3189, 0.1463], ["O", "2i", 0.264, 0.1942, 0.8688], ["O", "2i", 0.3071, 0.0472, 0.6016], ["O", "2i", 0.3063, 0.0305, 0.0621], ["O", "2i", 0.3682, 0.9273, 0.2998], ["O", "2i", 0.3882, 0.7442, 0.531], ["O", "2i", 0.4065, 0.7621, 0.0434], ["O", "2i", 0.4613, 0.659, 0.7689]], "relaxed_in": "r²SCAN", "starting_structure": "a calculated one from the Materials Project"}, "values": {"electron_mass_mₑ": 3.7, "electron_masses_by_direction_mₑ": {"at 3° from [111]": 1.4, "at 15° from b": 14, "at 15° from [10−1]": 41}, "electron_density_of_states_mass_mₑ": 6.5, "effective_density_of_conduction_states_at_300_K_per_cm3": 4.1e+20, "distance_to_the_next_conduction_band_of_its_spin_eV": 0.0, "hole_mass_mₑ": 8.5, "hole_masses_by_direction_mₑ": {"at 2° from b": 3.5, "at 19° from [111]": 20, "at 8° from [10−1]": "over 50"}, "hole_density_of_states_mass_mₑ": 7.1, "effective_density_of_valence_states_at_300_K_per_cm3": 4.8e+20, "distance_to_the_next_valence_band_of_its_spin_eV": 0.01}, "ground_state": {"method": "r²SCAN", "program": "dft", "energy_above_hull_meV_per_atom": 18, "magnetic_order": "antiferromagnetic"}, "notes_on_the_results": {"notes": ["Holes: 3.46 mₑ at 2° from b, 20.4 at 19° from [111] and 62 at 8° from [10−1], with a harmonic mean of 8.47. Their density-of-states mass, with all bands and valleys, is 7.14 mₑ. At the edge's own wavevector, the next band of its spin lies 0.07 eV lower. Among the states within 0.1 eV of the edge, that vertical distance falls to about 0.01 eV.", "The gap of these bands, 0.27 eV, is well under HSE06's, 0.68, but HSE06 can overstate the gaps of such compounds, so either may be the nearer.", "The real crystal may be a metal, without these band edges.", "The interpolation failed our checks on a uniform k-mesh of 48 points, so these masses are from one of 112, with any finer points near the band edges.", "A check of the slopes at some points suggests that the interpolation makes the holes about 8% too heavy.", "The remaining notes are on the crystal's structure and ground state.", "Without a U, the gap in r²SCAN of a compound with moments on an open d shell can be several times too narrow.", "The ground state leaves out spin–orbit coupling, which is strong on Ru, and can change or remove the moments, and with them the order and any gap."]}, "run_times": {"this_property": ["r²SCAN single point with band energies, 32 runs (108 atoms, 96 k-points, spin-polarised): from 7.4 min (bands at 58 k-points) to 34 min (bands at 148 k-points) on 16 vCPUs, summing to 7.9 h.", "BoltzTraP2, band interpolation and Boltzmann transport (108 atoms, 44 bands, 470 irreducible k-points): 9 s on 4 vCPUs (Intel Xeon).", "BoltzTraP2, band interpolation and Boltzmann transport (108 atoms, 44 bands, 1,962 irreducible k-points): 94 s on 32 vCPUs (AMD EPYC).", "Together these used 127 vCPU-hours."]}}